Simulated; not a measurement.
{"formula": "Ba14Cu2In4N7", "space_group": "P2/m", "property": "altermagnetism and spin splitting", "method": {"name": "r²SCAN+rVV10", "program": "dft", "known_error": "Its classing of a given order agreed with a second analysis for all 137 antiferromagnets in our tests, so it is as sure as the calculated order and structure."}, "notes": ["These values belong to the calculated collinear order, which may well not be the real one, and another order would have others.", "The remaining notes are on the crystal's structure and ground state.", "r²SCAN+rVV10 can give a metal moments that are too large, or that the real one lacks, and can choose the wrong order."], "caution": "The crystal's structure or ground state is in some doubt; see the notes after the results.", "values": {"is_altermagnet": false, "largest_spin_moment_within_a_sphere_μB": 0.4}, "structure": {"cell": {"a": 9.206, "b": 8.061, "c": 21.632, "beta": 102.27}, "sites": [["Ba", "1a", 0, 0, 0], ["Ba", "1b", 0, 0.5, 0], ["Ba", "2k", 0, 0.2494, 0.5], ["Ba", "2m", 0.1146, 0, 0.1981], ["Ba", "2m", 0.2463, 0, 0.4116], ["Ba", "2m", 0.3353, 0, 0.5922], ["Ba", "2m", 0.414, 0, 0.7882], ["Ba", "2n", 0.2494, 0.5, 0.4169], ["Ba", "2n", 0.3293, 0.5, 0.591], ["Ba", "4o", 0.0766, 0.2573, 0.6899], ["Ba", "4o", 0.2491, 0.2498, 0.8915], ["Ba", "4o", 0.3395, 0.2667, 0.0865], ["Cu", "1d", 0.5, 0, 0], ["Cu", "1e", 0.5, 0.5, 0], ["Cu", "2l", 0.5, 0.2423, 0.5], ["In", "2n", 0.1436, 0.5, 0.1967], ["In", "2n", 0.4337, 0.5, 0.7794], ["In", "4o", 0.3708, 0.3014, 0.2835], ["N", "2m", 0.0573, 0, 0.6171], ["N", "2m", 0.1482, 0, 0.8051], ["N", "2m", 0.4807, 0, 0.9128], ["N", "2n", 0.047, 0.5, 0.6021], ["N", "2n", 0.2947, 0.5, 0.9945], ["N", "4o", 0.3008, 0.2407, 0.5025]], "relaxed_in": "r²SCAN+rVV10", "starting_structure": "a measured one from the Crystallography Open Database"}, "ground_state": {"method": "r²SCAN+rVV10", "program": "dft", "energy_above_hull_meV_per_atom": 51, "magnetic_order": "antiferromagnetic"}, "notes_on_the_results": {"notes": ["In the calculated order, spins are opposed in all of the Ba1–Ba1 pairs at 8.06 Å and in none at 9.21 Å. An element's sites are numbered as they come in the structure. The real crystal's pattern can be another.", "It isn't an altermagnet, since a translation takes one spin's atoms to the other's, which makes the two spins' bands the same at every k-point. None of the orders that were searched is one.", "The remaining notes are on the crystal's structure and ground state.", "The ground state's bands, in r²SCAN+rVV10, touch or overlap only slightly, and that functional can close a real gap."]}}